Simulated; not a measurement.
{"series": "Responses to fields and strains: Hf0.5Zr0.5O2 with 2 X on cation sites and 2 Ta on cation sites, in a cell of 32 formula units, as a (001) film at -2% strain", "what_changes": "the element X", "about": "These values are gathered from the members' own records, and the series may have further members that aren't given here. A pair of members is compared in the methods that have both. The methods disagree on it if two put it in opposite orders, each by more than any stated margin, and it's otherwise too close to tell if one is within that margin. Signs are counted likewise. A percentage is null where the mean size is within the margin. Agreement between methods doesn't show that they're right.", "quantities": [{"quantity": "the polar phase's static permittivity normal to the film", "methods_and_checks": ["DFT, for one domain at 0 K, from structures that the learned potential PET-MAD proposed. Each functional has its own relaxations. Against measurements, the static permittivity of stress-free cells in r²SCAN+rVV10 had errors of −31 to +145% (8 values) in HfO2 and its alloys and −11 to +27% (6 values) in ZrO2 and its alloys."], "members": [{"member": "Y", "r²SCAN+rVV10": 23.4, "r²SCAN": 24.0, "PBEsol": 24.1, "LDA": 22.9}, {"member": "La", "r²SCAN+rVV10": 25.2, "r²SCAN": 25.8, "PBEsol": 26.2, "LDA": 25.2}, {"member": "Al", "r²SCAN+rVV10": 23.5, "r²SCAN": 24.3, "PBEsol": 24.5, "LDA": 23.0}], "agreement": {"margin": 0.3, "all methods": {"on_each_member's_sign": {"agree": 3, "disagree": 0}, "on_each_pair's_order": {"agree": 2, "disagree": 0, "too_close_to_tell": 1}}, "r²SCAN against r²SCAN+rVV10": {"on_each_member's_sign": {"agree": 3, "disagree": 0}, "on_each_pair's_order": {"agree": 2, "disagree": 0, "too_close_to_tell": 1}, "mean_difference": 0.667, "mean_absolute_difference_as_percent_of_the_mean_size": 2.8, "mean_absolute_difference_in_changes_between_members_as_percent_of_their_mean_size": 11.1}, "PBEsol against r²SCAN+rVV10": {"on_each_member's_sign": {"agree": 3, "disagree": 0}, "on_each_pair's_order": {"agree": 2, "disagree": 0, "too_close_to_tell": 1}, "mean_difference": 0.9, "mean_absolute_difference_as_percent_of_the_mean_size": 3.7, "mean_absolute_difference_in_changes_between_members_as_percent_of_their_mean_size": 16.7}, "LDA against r²SCAN+rVV10": {"on_each_member's_sign": {"agree": 3, "disagree": 0}, "on_each_pair's_order": {"agree": 2, "disagree": 0, "too_close_to_tell": 1}, "mean_difference": -0.333, "mean_absolute_difference_as_percent_of_the_mean_size": 1.4, "mean_absolute_difference_in_changes_between_members_as_percent_of_their_mean_size": 27.8}}}, {"quantity": "the polar phase's e33, in C/m²", "methods_and_checks": ["DFT, for one domain at 0 K, from structures that the learned potential PET-MAD proposed. Each functional has its own relaxations. Signs are for an axis along the polarisation, as counted from the fluorite structure. This quantity wasn't checked against measurements in HfO2 or ZrO2."], "members": [{"member": "Y", "r²SCAN+rVV10": -0.92, "r²SCAN": -0.72, "PBEsol": -0.83, "LDA": -1.07}, {"member": "La", "r²SCAN+rVV10": -1.09, "r²SCAN": -0.86, "PBEsol": -0.96, "LDA": -1.22}, {"member": "Al", "r²SCAN+rVV10": -0.87, "r²SCAN": -0.71, "PBEsol": -0.79, "LDA": -1.05}], "agreement": {"margin": 0.015, "all methods": {"on_each_member's_sign": {"agree": 3, "disagree": 0}, "on_each_pair's_order": {"agree": 2, "disagree": 0, "too_close_to_tell": 1}}, "r²SCAN against r²SCAN+rVV10": {"on_each_member's_sign": {"agree": 3, "disagree": 0}, "on_each_pair's_order": {"agree": 2, "disagree": 0, "too_close_to_tell": 1}, "mean_difference": 0.197, "mean_absolute_difference_as_percent_of_the_mean_size": 20.5, "mean_absolute_difference_in_changes_between_members_as_percent_of_their_mean_size": 31.8}, "PBEsol against r²SCAN+rVV10": {"on_each_member's_sign": {"agree": 3, "disagree": 0}, "on_each_pair's_order": {"agree": 3, "disagree": 0}, "mean_difference": 0.1, "mean_absolute_difference_as_percent_of_the_mean_size": 10.4, "mean_absolute_difference_in_changes_between_members_as_percent_of_their_mean_size": 22.7}, "LDA against r²SCAN+rVV10": {"on_each_member's_sign": {"agree": 3, "disagree": 0}, "on_each_pair's_order": {"agree": 3, "disagree": 0}, "mean_difference": -0.153, "mean_absolute_difference_as_percent_of_the_mean_size": 16.0, "mean_absolute_difference_in_changes_between_members_as_percent_of_their_mean_size": 22.7}}}, {"quantity": "the polar phase's d33 with its plane clamped, in pm/V", "methods_and_checks": ["DFT, for one domain at 0 K, from structures that the learned potential PET-MAD proposed. Each functional has its own relaxations. Signs are for an axis along the polarisation, as counted from the fluorite structure. This quantity wasn't checked against measurements in HfO2 or ZrO2."], "members": [{"member": "Y", "r²SCAN+rVV10": -2.28, "r²SCAN": -1.79, "PBEsol": -2.12, "LDA": -2.62}, {"member": "La", "r²SCAN+rVV10": -2.86, "r²SCAN": -2.22, "PBEsol": -2.58, "LDA": -3.16}, {"member": "Al", "r²SCAN+rVV10": -2.14, "r²SCAN": -1.75, "PBEsol": -2.01, "LDA": -2.59}], "agreement": {"margin": 0.05, "all methods": {"on_each_member's_sign": {"agree": 3, "disagree": 0}, "on_each_pair's_order": {"agree": 2, "disagree": 0, "too_close_to_tell": 1}}, "r²SCAN against r²SCAN+rVV10": {"on_each_member's_sign": {"agree": 3, "disagree": 0}, "on_each_pair's_order": {"agree": 2, "disagree": 0, "too_close_to_tell": 1}, "mean_difference": 0.507, "mean_absolute_difference_as_percent_of_the_mean_size": 20.9, "mean_absolute_difference_in_changes_between_members_as_percent_of_their_mean_size": 34.7}, "PBEsol against r²SCAN+rVV10": {"on_each_member's_sign": {"agree": 3, "disagree": 0}, "on_each_pair's_order": {"agree": 3, "disagree": 0}, "mean_difference": 0.19, "mean_absolute_difference_as_percent_of_the_mean_size": 7.8, "mean_absolute_difference_in_changes_between_members_as_percent_of_their_mean_size": 20.8}, "LDA against r²SCAN+rVV10": {"on_each_member's_sign": {"agree": 3, "disagree": 0}, "on_each_pair's_order": {"agree": 2, "disagree": 0, "too_close_to_tell": 1}, "mean_difference": -0.363, "mean_absolute_difference_as_percent_of_the_mean_size": 15.0, "mean_absolute_difference_in_changes_between_members_as_percent_of_their_mean_size": 20.8}}}, {"quantity": "the tetragonal phase's static permittivity normal to the film, with its fourfold axis along the film's normal", "methods_and_checks": ["DFT, for one domain at 0 K, from structures that the learned potential PET-MAD proposed. Each functional has its own relaxations. Against measurements, the static permittivity of stress-free cells in r²SCAN+rVV10 had errors of −31 to +145% (8 values) in HfO2 and its alloys and −11 to +27% (6 values) in ZrO2 and its alloys."], "members": [{"member": "Y", "note": "In r²SCAN the tetragonal cell has distorted with the cell's own period, and only 29% of the Hf and Zr that could have eight bonds keep them. That can halve its permittivity. The other methods are in a less distorted form.", "r²SCAN+rVV10": 21.4, "r²SCAN": 18.6, "PBEsol": 23.1, "LDA": 24.5}, {"member": "La", "note": "In r²SCAN the tetragonal cell has distorted with the cell's own period, and only 21% of the Hf and Zr that could have eight bonds keep them. That can halve its permittivity. The other methods are in a less distorted form.", "r²SCAN+rVV10": 21.6, "r²SCAN": 19.1, "PBEsol": 23.6, "LDA": 24.7}, {"member": "Al", "note": "In every method the tetragonal cell has distorted with the cell's own period, and only 32 to 46% of the Hf and Zr that could have eight bonds keep them. That can halve its permittivity.", "r²SCAN+rVV10": 17.4, "r²SCAN": 17.2, "PBEsol": 18.4, "LDA": 18.2}], "agreement": {"margin": 0.2, "all methods": {"on_each_member's_sign": {"agree": 3, "disagree": 0}, "on_each_pair's_order": {"agree": 2, "disagree": 0, "too_close_to_tell": 1}}, "r²SCAN against r²SCAN+rVV10": {"on_each_member's_sign": {"agree": 3, "disagree": 0}, "on_each_pair's_order": {"agree": 2, "disagree": 0, "too_close_to_tell": 1}, "mean_difference": -1.83, "mean_absolute_difference_as_percent_of_the_mean_size": 9.1, "mean_absolute_difference_in_changes_between_members_as_percent_of_their_mean_size": 61.9}, "PBEsol against r²SCAN+rVV10": {"on_each_member's_sign": {"agree": 3, "disagree": 0}, "on_each_pair's_order": {"agree": 2, "disagree": 0, "too_close_to_tell": 1}, "mean_difference": 1.57, "mean_absolute_difference_as_percent_of_the_mean_size": 7.8, "mean_absolute_difference_in_changes_between_members_as_percent_of_their_mean_size": 23.8}, "LDA against r²SCAN+rVV10": {"on_each_member's_sign": {"agree": 3, "disagree": 0}, "on_each_pair's_order": {"agree": 2, "disagree": 0, "too_close_to_tell": 1}, "mean_difference": 2.33, "mean_absolute_difference_as_percent_of_the_mean_size": 11.6, "mean_absolute_difference_in_changes_between_members_as_percent_of_their_mean_size": 54.8}}}, {"quantity": "the monoclinic phase's static permittivity normal to the film, with its long axis (when stress-free) along the film's normal and its twofold axis in the film's plane", "methods_and_checks": ["DFT, for one domain at 0 K, from structures that the learned potential PET-MAD proposed. Each functional has its own relaxations. Against measurements, the static permittivity of stress-free cells in r²SCAN+rVV10 had errors of −31 to +145% (8 values) in HfO2 and its alloys and −11 to +27% (6 values) in ZrO2 and its alloys."], "members": [{"member": "Y", "r²SCAN+rVV10": 15.4, "r²SCAN": 15.6, "PBEsol": 15.9, "LDA": 15.2}, {"member": "La", "r²SCAN+rVV10": 16.2, "r²SCAN": 16.6, "PBEsol": 16.8, "LDA": 15.9}, {"member": "Al", "r²SCAN+rVV10": 15.6, "r²SCAN": 15.9, "PBEsol": 16.2, "LDA": 15.4}], "agreement": {"margin": 0.2, "all methods": {"on_each_member's_sign": {"agree": 3, "disagree": 0}, "on_each_pair's_order": {"agree": 2, "disagree": 0, "too_close_to_tell": 1}}, "r²SCAN against r²SCAN+rVV10": {"on_each_member's_sign": {"agree": 3, "disagree": 0}, "on_each_pair's_order": {"agree": 2, "disagree": 0, "too_close_to_tell": 1}, "mean_difference": 0.3, "mean_absolute_difference_as_percent_of_the_mean_size": 1.9, "mean_absolute_difference_in_changes_between_members_as_percent_of_their_mean_size": 25.0}, "PBEsol against r²SCAN+rVV10": {"on_each_member's_sign": {"agree": 3, "disagree": 0}, "on_each_pair's_order": {"agree": 2, "disagree": 0, "too_close_to_tell": 1}, "mean_difference": 0.567, "mean_absolute_difference_as_percent_of_the_mean_size": 3.6, "mean_absolute_difference_in_changes_between_members_as_percent_of_their_mean_size": 12.5}, "LDA against r²SCAN+rVV10": {"on_each_member's_sign": {"agree": 3, "disagree": 0}, "on_each_pair's_order": {"agree": 2, "disagree": 0, "too_close_to_tell": 1}, "mean_difference": -0.233, "mean_absolute_difference_as_percent_of_the_mean_size": 1.5, "mean_absolute_difference_in_changes_between_members_as_percent_of_their_mean_size": 12.5}}}]}